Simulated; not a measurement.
{"formula": "Ti3Te", "space_group": "I-4", "property": "surface energy and work function", "of": {"face": "(1 0 1)", "terminations": ["Ti, with Ti at 0.22 Å and Ti at 0.57 Å beneath it as cut", "Te, with Te at 0.23 Å and Ti at 0.50 Å beneath it as cut"]}, "method": {"name": "r²SCAN on a slab", "program": "dft", "known_error": "In our r²SCAN tests on four faces of Fe and Ni, work functions were 0.25 to 1.0 eV too low, and Fe's mean surface energy matched measurement; other magnets' are untested."}, "notes": ["The slab was started in the crystal's magnetic order, and no other was tried at the face.", "The surface stress is rough: in our test on one face of a metal, it went from 0.8 to 1.9 N/m with the mesh and the thickness.", "The cut breaks 24.3 Ti–Te (2.72 to 2.96 Å) and 14.6 Ti–Ti (3.03 to 3.34 Å) bonds per nm², for the two new faces together.", "The slab's two sides differ, so its energy and stress are their means, and any pair of numbers is in the order of the terminations.", "The slab is bare and stoichiometric. A learned potential (PET-OMat) chose its cut and starting positions, from which r²SCAN relaxed it, with its middle held. A reconstruction may have been missed, and no other thickness was tried.", "The values leave out spin–orbit coupling."], "caution": "Some of these results are doubtful; see the notes after them.", "structure": {"cell": {"a": 10.48, "c": 5.353}, "sites": [["Ti", "8g", 0.0132, 0.1478, 0.235], ["Ti", "8g", 0.083, 0.5991, 0.0559], ["Ti", "8g", 0.1924, 0.7152, 0.4705], ["Te", "8g", 0.0238, 0.2147, 0.734]], "relaxed_in": "r²SCAN", "starting_structure": "a guess, made by putting other elements into another crystal's structure, and relaxing or resizing it with learned potentials", "slab": {"atoms": 48, "thickness_A": 14.3, "surface_cell": {"a": 7.88, "b": 7.88, "gamma": 83.4}}}, "values": {"mean_surface_energy_J_per_m2": 1.21, "work_function_eV": [3.37, 3.89], "mean_tensile_surface_stress_averaged_over_directions_N_per_m": 1.6, "outer_atoms_move_out_from_slab_middle_A": [{"Ti": -0.22}, {"Te": -0.17}]}, "ground_state": {"method": "r²SCAN", "program": "dft", "energy_above_hull_meV_per_atom": 24, "magnetic_order": "ferromagnetic", "kind_of_order_is_decided_in_this_method": false}, "notes_on_the_results": {"notes": ["Those differ slightly, which adds to the error of any difference between the runs, and can by itself fail a check.", "Another cut of this face gives 1.2 J/m², as the mean of its two sides.", "The remaining notes are on the crystal's structure and ground state.", "The magnetic order is undecided, since the lowest states are too close to rank with confidence. DFT often gives a metal weak moments that the real one lacks, so this one's may not be real."]}, "run_times": {"this_property": ["The learned potential PET-OMat, first guess at the structure, which DFT may not use (16 atoms): 7 s on 4 vCPUs (AMD EPYC).", "The learned potential PET-OMat, screening and relaxations of candidate slabs, 3 runs (at most 96 atoms): from 2.3 min (1 face) to 3.9 min (14 faces) on 16 vCPUs, summing to 8.8 min.", "r²SCAN relaxation in a fixed cell, with its SCF unconverged (32 atoms, 49 k-points, spin-polarised, cell with vacuum): 37 min on 16 vCPUs (Intel Xeon).", "r²SCAN relaxation in a fixed cell (32 atoms, 49 k-points, spin-polarised, cell with vacuum, 9 steps): 2.5 h on 32 vCPUs (Intel Xeon).", "r²SCAN relaxation in a fixed cell (32 atoms, 28 k-points, spin-polarised, cell with vacuum, 8 steps): 42 min on 16 vCPUs (Intel Xeon).", "r²SCAN single point, 10 runs (spin-polarised): from 5.5 min (32 atoms, 121 k-points, cell with vacuum) to 16 min (48 atoms, 49 k-points, cell with vacuum) on 16 vCPUs (Intel Xeon), summing to 89 min.", "r²SCAN relaxation in a fixed cell, 2 runs (48 atoms, 25 k-points, spin-polarised, cell with vacuum, 6 steps): 14 to 18 min each on 16 vCPUs (Intel Xeon).", "Together these used 137 vCPU-hours.", "These runs were for 4 cuts of its faces together."]}}